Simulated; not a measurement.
{"formula": "In7GeIrO8", "space_group": "F-43m", "property": "point defect", "of": {"defect": "Ge vacancy"}, "method": {"name": "HSE06 supercell at one k-point, with the atoms held where r²SCAN left them after a search in PBEsol, and corrected for its size", "program": "VASP 6.6.1, with our DFT code for the band gap and the permittivities, and pydefect 0.10.1 for the correction", "known_error": "This sort of defect wasn't checked systematically, but donors' levels deeper than 0.1 eV were 0.3 eV from measured ones on average, and anion vacancies' 0.5 eV."}, "notes": ["The remaining notes are on the crystal's structure and ground state.", "The gap of an oxide of Zn, Cd, In or tetravalent Sn in r²SCAN is often half the real one."], "caution": "Some of these results are doubtful; see the notes after them.", "values": {"host_band_gap_eV": 1.38, "stable_charges": null, "transition_levels": [{"charges": "+4/0", "above_valence_band_eV": null, "below_conduction_band_eV": null}, {"charges": "0/-2", "above_valence_band_eV": null, "below_conduction_band_eV": null}]}, "structure": {"cell": {"a": 10.162}, "sites": [["In", "4a", 0, 0, 0], ["In", "24g", 0.5007, 0.25, 0.25], ["Ge", "4b", 0.5, 0.5, 0.5], ["Ir", "4c", 0.25, 0.25, 0.25], ["O", "16e", 0.6011, 0.6011, 0.6011], ["O", "16e", 0.8796, 0.8796, 0.8796]], "relaxed_in": "r²SCAN", "starting_structure": "a calculated one from the Materials Project"}, "ground_state": {"method": "r²SCAN", "program": "our DFT code", "energy_above_hull_meV_per_atom": 0, "magnetic_order": "none"}, "notes_on_the_results": {"notes": ["Charges from +4 to −4 were calculated, in a supercell of 68 atoms whose images lie 10.2 Å apart. There, at one mean-value k-point, away from Γ, VASP relaxed 31 defect structures with PBEsol, and then, with r²SCAN, the best at each charge that the defect held. A relaxation stops, often at its first step in the second functional, once it is predicted to gain under 4 meV more in the first or 8 meV in the second, and that gain is counted. One that runs out of steps may have up to 50 meV left. The size correction (after Kumagai and Oba) uses a static permittivity of 16.5.", "VASP then ran HSE06 on six of the defect's structures and on the perfect cell, with the atoms held. Those are the states that were stable in r²SCAN or might become so, and the hybrid hasn't tested any other charge. The valence-band top is the perfect cell's highest level, moved by r²SCAN's step from its k-point to the true top, and the gap of 1.4 eV is HSE06's by our DFT code. These values leave out spin–orbit coupling, which narrows the ground state's gap by 0.10 eV.", "As the Fermi level rises through the gap, the defect's charge seems to go from +4 to 0, then −2. (+4/0) isn't settled, and came out 0.13 eV above the valence-band top and 1.26 eV below the conduction-band bottom. It takes more than one electron at once (negative U), and there the charge +3 lies 0.31 eV higher, +2 lies 0.74 eV higher and +1 lies 0.56 eV higher. (0/−2) isn't settled: at a charge of −1, its hole might trap itself in so polar a crystal, and no distortion that would trap it was calculated. Whatever that state's energy, the charges 0 and −2 cross 0.70 eV above the valence-band top and 0.68 eV below the conduction-band bottom. The charge of 0 may not be stable at all, since the state at a charge of −1 may lie lower.", "Counting from the valence-band top, the study from r²SCAN's energies, in the same gap, has (+4/0) at 0.42 eV; (0/−2) unsettled at 0.49 eV. Not all of that study's levels are settled.", "At a charge of 0, one In atom nearby moves 3.5 Å, into the empty site, and then has 4 O at 2.02 to 2.08 Å. At a charge of −2, one In atom nearby moves 3.6 Å, into the empty site, and then has 4 O at 2.00 to 2.08 Å. At a charge of +4, one In atom nearby moves 1.4 Å towards the site, and then has 3 O at 2.06 to 2.39 Å, while 2 other In atoms move 1.4 Å towards the site.", "At a charge of 0 a carrier has a wide orbital, which in so small a cell gains up to 0.12 eV too much by exchange with itself, so it may be bound that much less.", "This method has missed carriers that trap themselves on low-spin Co in its oxides, so it may miss one on Ir here, and a level near a band edge may in truth be deeper. That near the valence-band top, and at so high a charge, (+4/0) may not lie in the gap at all, given the error of the correction for the cell's size.", "At a charge of 0 and −2 it has in effect become In on Ge's site beside a vacancy of In. No barrier to that change was calculated, so a plain vacancy may persist, with other levels. Only the nearest neighbours are listed, so longer bonds may be left out.", "The study in r²SCAN has these doubts, which the hybrid hasn't tested. Two or more of the vacancy's holes can bond the anions around it in many ways, and the search began from few of those. In our tests on cations' vacancies a wider one lowered some states by over 1 eV, and changed the stable charges of 25 of 38, mostly by adding a positive one low in the gap. So at the charges that hold that many holes the energy may be too high, and a stable charge or a level may be missing or wrong."]}, "run_times": {"this_property": ["Our DFT code, HSE06 single point (17 atoms, 4×4×4 k-mesh): 34 s on 16 vCPUs (AMD EPYC).", "Our DFT code, r²SCAN single point with band energies (17 atoms, 4×4×4 k-mesh, bands at 4 k-points): 11 s on 4 vCPUs (AMD EPYC).", "Our DFT code, r²SCAN DFPT Γ-point phonons, permittivity and Born charges with their ground state (17 atoms, 5×5×5 k-mesh, further k-points of its own for the field's response): 2.2 min on 16 vCPUs (AMD EPYC).", "pydefect, finite-size charge corrections, 39 runs: 2 to 3 s each on 4 vCPUs, summing to 96 s.", "Its runs, timed or not, include those on the perfect crystal, and the semilocal search for the defect's structures."]}}